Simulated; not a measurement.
{"formula": "Li3BiO4", "space_group": "P4_2/mnm", "property": "band gap", "method": {"name": "HSE06, without phonons or spin–orbit coupling, but for the values that name the coupling", "program": "dft", "known_error": "In our tests on 150 semiconductors to which it gave 1 to 4 eV, HSE06 missed the measured gap by 0.3 eV on average, and was up to about 1 eV too narrow in ionic ones."}, "notes": ["The change that spin–orbit coupling makes to the gap is from HSE06 made self-consistent with it."], "values": {"band_gap_eV": 2.69, "gap_type": "indirect", "valence_top_at": "M", "conduction_bottom_at": "Γ", "least_direct_gap_eV": 2.99, "least_direct_gap_at": "Γ", "band_gap_with_spin_orbit_eV": 2.72, "least_direct_gap_with_spin_orbit_eV": 3.02}, "structure": {"cell": {"a": 8.711, "c": 4.233}, "sites": [["Li", "4f", 0.131, 0.131, 0], ["Li", "8i", 0.1028, 0.6121, 0], ["Bi", "4f", 0.3661, 0.3661, 0], ["O", "4g", 0.1242, 0.8758, 0], ["O", "4g", 0.3878, 0.6122, 0], ["O", "8i", 0.1329, 0.379, 0]], "relaxed_in": "r²SCAN", "starting_structure": "a calculated one from the Materials Project"}, "ground_state": {"method": "r²SCAN", "program": "dft", "energy_above_hull_meV_per_atom": 0, "band_gap_eV": 1.8, "band_gap_with_spin_orbit_eV": 1.83, "magnetic_order": "none"}, "run_times": {"this_property": ["HSE06 single point with band energies, 2 runs (32 atoms, bands at 1 k-point): 18 s (12 k-points) and 33 s (32 k-points) on 16 vCPUs (AMD EPYC).", "HSE06+SOC single point with band energies (32 atoms, 12 k-points, bands at 1 k-point): 98 s on 32 vCPUs (AMD EPYC).", "Together these used 66 vCPU-minutes."]}}